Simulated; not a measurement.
{"formula": "SrCa2Cu2Ge2", "space_group": "R-3m", "property": "Bader charges", "method": {"name": "r²SCAN, with Bader's analysis of the density", "program": "our DFT code", "known_error": "In our tests on over 100 crystals, our DFT code's and VASP's mean charges of an element differed by 0.01 e in the median, and by about 0.3 e at most, in perchlorates, where our DFT code's match a calculation with all the electrons."}, "notes": ["A Bader charge is not an oxidation state: in a salt it's usually smaller, and in an alloy it also counts how the atoms share the space.", "Our own script averages the atoms' charges, and gives any maximum of the density on a bond between two like atoms of a non-metal or metalloid to those atoms.", "Electrons between the atoms, as in an electride, count as an atom's unless the density has a maximum there."], "values": {"mean_charges_e": {"Sr": 1.41, "Ca": 1.28, "Cu": -0.51, "Ge": -1.47}, "mean_basin_volumes_Å3": {"Sr": 20.2, "Ca": 15.9, "Cu": 22.4, "Ge": 33.8}}, "structure": {"cell": {"a": 4.431, "c": 29.014}, "sites": [["Sr", "3a", 0, 0, 0], ["Ca", "6c", 0, 0, 0.1254], ["Cu", "6c", 0, 0, 0.4083], ["Ge", "6c", 0, 0, 0.2559]], "relaxed_in": "r²SCAN", "starting_structure": "a calculated one from the Alexandria database"}, "ground_state": {"method": "r²SCAN", "program": "our DFT code", "energy_above_hull_meV_per_atom": 60, "magnetic_order": "none"}, "run_times": {"this_property": ["Our DFT code, r²SCAN single point with Bader charges (7 atoms, 675 k-points): 19 s on 4 vCPUs (AMD EPYC)."]}}